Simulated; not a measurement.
{"formula": "Ca5Cr3O12", "space_group": "Pnma", "property": "magnetic ground state among collinear orders", "method": {"name": "r²SCAN+U (U = 1 eV on Cr)", "program": "dft", "known_error": "On oxides and halides with a U in our tests, it told rightly whether a magnet has a net moment or is an antiferromagnet in 158 of 184, missed measured ordered moments by 0.3 μB on average, and gave an order to 10 of 11 that really have none. Its competing phases and elements may have used any of our builds. Put on one zero, their energies agreed within 0.13 meV per atom in nine of ten, but about one magnetic run in fifty ended in another state."}, "notes": ["The moments are spins alone, and a site's is that within a sphere whose radius is about 0.4 of its atom's shortest bond.", "A label such as Cr1 counts that element's sites, in the structure's order.", "The polarisation is averaged over about 0.1 eV."], "caution": "Some of these results are doubtful; see the notes after them.", "values": {"magnetic_order": "ferromagnetic", "kind_of_order_is_decided_in_this_method": false, "net_moment_μB_per_formula_unit": 4.0, "magnetisation_T": 0.17, "site_moments_μB": {"Cr1": 0.77, "Cr2": 1.17}, "spin_polarisation_at_fermi_level_percent": 100, "whole_band_gap_of_the_insulating_spin_eV": 3.85, "list_of_orders": [{"order": "parallel spins", "energy_meV_per_magnetic_atom": 0}, {"order": "spins opposed in none of the Cr2–Cr2 pairs at 3.97 Å, half of the Cr1–Cr2 pairs at 4.21 Å and none of the Cr1–Cr1 pairs at 4.87 Å", "energy_meV_per_magnetic_atom": 2.4}, {"order": "spins opposed in none of the Cr2–Cr2 pairs at 3.97 Å, half of the Cr1–Cr2 pairs at 4.21 Å and all of the Cr1–Cr1 pairs at 4.87 Å", "energy_meV_per_magnetic_atom": 2.4}, {"order": "spins opposed in all of the Cr2–Cr2 pairs at 3.97 Å and none of the Cr1–Cr2 pairs at 4.21 Å", "energy_meV_per_magnetic_atom": 10.5}]}, "structure": {"cell": {"a": 6.719, "b": 16.009, "c": 10.27}, "sites": [["Ca", "4c", 0.0441, 0.25, 0.179], ["Ca", "8d", 0.1245, 0.5923, 0.567], ["Ca", "8d", 0.1829, 0.6064, 0.1683], ["Cr", "4c", 0.0269, 0.25, 0.578], ["Cr", "8d", 0.1373, 0.5721, 0.8712], ["O", "4c", 0.276, 0.25, 0.5918], ["O", "4c", 0.4286, 0.25, 0.0742], ["O", "8d", 0.0415, 0.1202, 0.0342], ["O", "8d", 0.0437, 0.6569, 0.3563], ["O", "8d", 0.0731, 0.0085, 0.7684], ["O", "8d", 0.1886, 0.0398, 0.4849], ["O", "8d", 0.2241, 0.6522, 0.7721]], "relaxed_in": "r²SCAN+U (U = 1 eV on Cr)", "starting_structure": "a calculated one from the Materials Project"}, "ground_state": {"method": "r²SCAN+U", "program": "dft", "energy_above_hull_meV_per_atom": 13}, "notes_on_the_results": {"notes": ["By their coarse meshes of k-points, the list's energies can be several meV off.", "The magnetic order is undecided, since the lowest states are too close to rank with confidence. One of them has a net moment of 3.0 μB per formula unit, and the values are for another.", "This is the lowest state found from 54 collinear starts. The list's distances and energies, per Cr, are from rougher runs with fewer k-points, on the structure relaxed from parallel spins. With the full k-points, and relaxed only where that promised a gain, the best other state lies 2.4 meV per Cr higher. The list leaves out further states, from +4.9 up.", "The electrons with a U may settle in several states, and this is the lowest that a search found in this cell.", "The ground state's Fermi level lies about 0.4 eV below a gap of about 0.9 eV, with 8 holes between them for every 80 atoms. It is a half-metal, with its gap in the minority spin.", "The crystal comes out as a metal with its U, which suits insulators: a U favours moments, and an order of charges or orbitals that would open a gap can be missed."]}}